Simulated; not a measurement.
{"formula": "YAuSi", "space_group": "P6_3/mmc", "property": "band gap", "method": {"name": "HSE06, without phonons or spin–orbit coupling", "program": "dft", "known_error": "In our tests HSE06 closed several narrow gaps, of up to 0.3 eV, and an optical one of 0.75 eV. A zero can also be false where the real crystal has a lower symmetry."}, "notes": ["The remaining notes are on the crystal's structure and ground state.", "A measured crystal that otherwise matches it is reported with a distortion to a lower symmetry, which the calculated one lacks."], "structure": {"cell": {"a": 4.248, "c": 7.941}, "sites": [["Y", "2a", 0, 0, 0], ["Au", "2c", "1/3", "2/3", 0.25], ["Si", "2d", "1/3", "2/3", 0.75]], "relaxed_in": "r²SCAN", "starting_structure": "a calculated one from the Open Quantum Materials Database"}, "values": {"band_gap_eV": 0.0, "band_gap_with_spin_orbit_eV": null}, "ground_state": {"method": "r²SCAN", "program": "dft", "energy_above_hull_meV_per_atom": 0, "band_gap_eV": 0.0, "band_gap_with_spin_orbit_eV": 0.0, "magnetic_order": "none"}, "notes_on_the_results": {"notes": ["HSE06 with spin–orbit coupling wasn't run, since so plain a metal would have no gap with it either."]}, "run_times": {"this_property": ["HSE06 single point with band energies (6 atoms, 196 k-points, bands at 7 k-points): 25 s on 16 vCPUs (AMD EPYC)."]}}